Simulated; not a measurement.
{"formula": "CaSi2B2O8", "space_group": "P-1", "property": "Seebeck coefficient against doping and temperature", "of": {"carriers": "electrons"}, "method": {"name": "Boltzmann equation at a constant relaxation time, on HSE06's bands with spin–orbit coupling, as our own script fitted them to its levels and r²SCAN's", "program": "The DFT code and BoltzTraP2 26.3.1", "known_error": "In our only tests with gaps over 1 eV in r²SCAN, on three oxides and TiCoSb, whose gaps reach 2.2 eV, it fell short of all 14 measured coefficients, typically by a third."}, "notes": ["BoltzTraP2 interpolated the bands from 351 k-points that symmetry leaves distinct, and misses further points near the edges by about 1 meV.", "Each mass is that of one parabolic band with as many electrons and the same conductivity or Seebeck coefficient.", "The values without an axis are for grains of all orientations side by side. In so low a symmetry the axes are the conductivity's principal ones, which are found anew at each doping and temperature.", "While one sign of carrier conducts, the coefficient depends on how the relaxation time changes with energy, and not on its length. The second set of values has scattering in proportion to the density of states, which in doped crystals missed measurements by more, nearly always falling short, and sometimes had the wrong sign.", "Doping only moves the Fermi level in the static crystal's bands, which is crude at 10²¹ per cm³. Phonon drag and polarons are left out, and whether the crystal can be so doped or so heated isn't calculated.", "The remaining notes are on the crystal's structure and ground state.", "The gap in r²SCAN is typically 20 to 30% too narrow, by our tests."], "values": {"net_doping_per_cm3": [1e+18, 1e+19, 1e+20, 1e+21], "seebeck_coefficient_microvolt_per_K": {"300 K": [-477, -282, -118, -46], "600 K": [-588, -391, -210, -84], "900 K": [-658, -460, -270, -113]}, "seebeck_coefficient_with_scattering_by_density_of_states_microvolt_per_K": {"300 K": [-421, -229, -67, -9], "600 K": [-511, -314, -132, -20], "900 K": [-569, -372, -182, -39]}, "seebeck_coefficient_by_axis_microvolt_per_K": {"best conducting": {"300 K": [-476, -281, -117, -46], "600 K": [-585, -388, -206, -88], "900 K": [-656, -459, -269, -118]}, "second": {"300 K": [-478, -283, -121, -49], "600 K": [-594, -398, -217, -87], "900 K": [-666, -468, -278, -116]}, "third": {"300 K": [-478, -283, -119, -41], "600 K": [-586, -390, -207, -74], "900 K": [-651, -454, -262, -99]}}, "conductivity_over_relaxation_time_1e18_per_ohm_m_s": {"300 K": [0.033, 0.33, 3.2, 27], "600 K": [0.031, 0.31, 3.0, 25], "900 K": [0.028, 0.28, 2.7, 23]}, "conductivity_over_relaxation_time_by_axis_1e18_per_ohm_m_s": {"best conducting": {"300 K": [0.045, 0.45, 4.3, 35], "600 K": [0.042, 0.42, 4.0, 33], "900 K": [0.038, 0.37, 3.6, 30]}, "second": {"300 K": [0.028, 0.27, 2.7, 26], "600 K": [0.027, 0.27, 2.6, 24], "900 K": [0.025, 0.25, 2.5, 22]}, "third": {"300 K": [0.026, 0.26, 2.5, 20], "600 K": [0.024, 0.24, 2.3, 18], "900 K": [0.022, 0.22, 2.1, 16]}}, "fermi_level_above_the_conduction_band_bottom_eV": {"300 K": [-0.08, -0.01, 0.08, 0.3], "600 K": [-0.22, -0.09, 0.04, 0.28], "900 K": [-0.38, -0.2, -0.01, 0.25]}, "conductivity_mass_in_electron_masses": {"300 K": [0.86, 0.86, 0.89, 1.1], "600 K": [0.91, 0.91, 0.94, 1.1], "900 K": [1.0, 1.0, 1.0, 1.2]}, "seebeck_mass_in_electron_masses": {"300 K": [0.88, 0.88, 0.95, 1.5], "600 K": [1.0, 1.0, 1.1, 1.5], "900 K": [1.2, 1.2, 1.2, 1.4]}, "highest_power_factor_over_relaxation_time_1e10_W_per_m_K2_s": {"300 K": 5.6, "600 K": 19, "900 K": 31}, "doping_at_that_power_factor_per_cm3": {"300 K": 5e+20, "600 K": 6e+20, "900 K": 6e+20}, "seebeck_coefficient_at_that_power_factor_microvolt_per_K": {"300 K": -61, "600 K": -105, "900 K": -143}, "with_a_coefficient_of_at_least_100_microvolt_per_K": {"highest_power_factor_over_relaxation_time_1e10_W_per_m_K2_s": {"300 K": 4.7}, "doping_at_that_power_factor_per_cm3": {"300 K": 1e+20}, "seebeck_coefficient_at_that_power_factor_microvolt_per_K": {"300 K": -101}}, "gap_of_these_bands_eV": 8.03}, "structure": {"cell": {"a": 5.65, "b": 5.676, "c": 7.011, "alpha": 104.13, "beta": 90.91, "gamma": 95.82}, "sites": [["Ca", "2i", 0.0822, 0.3171, 0.2211], ["Si", "2i", 0.3152, 0.8254, 0.5109], ["Si", "2i", 0.4344, 0.9054, 0.1564], ["B", "2i", 0.0576, 0.2036, 0.7691], ["B", "2i", 0.3829, 0.5268, 0.7759], ["O", "2i", 0.0406, 0.7621, 0.4113], ["O", "2i", 0.1295, 0.8798, 0.109], ["O", "2i", 0.1906, 0.4353, 0.8792], ["O", "2i", 0.2422, 0.0202, 0.7376], ["O", "2i", 0.3014, 0.5797, 0.6021], ["O", "2i", 0.3873, 0.074, 0.3947], ["O", "2i", 0.4276, 0.6434, 0.2571], ["O", "2i", 0.4897, 0.2103, 0.0829]], "relaxed_in": "r²SCAN", "starting_structure": "a calculated one from the Materials Cloud three-dimensional crystals database, as copied in the data set Massive Atomic Diversity"}, "ground_state": {"method": "r²SCAN", "program": "dft", "energy_above_hull_meV_per_atom": 159, "magnetic_order": "none"}, "notes_on_the_results": {"notes": ["The bands are r²SCAN's, corrected by a fit to HSE06's own levels at 40 k-points. Near the edges the fit misses a point that is left out of it by about 4 meV, on average.", "The bands have a gap of 8.03 eV, against a gap of 6.74 eV in r²SCAN with spin–orbit coupling.", "Within 0.3 eV of their bottom, the conduction bands have minima at the zone-boundary point k = (0.5, 0, −0.5) (one valley), at the zone-boundary point k = (0, 0.5, 0) (one valley, 0.13 eV higher) and at Γ (one valley, 0.27 eV higher). Here k is in the reciprocal axes of the conventional cell. Valleys with a barrier of under 15 meV between them count as one.", "The highest power factor is sought among the dopings of 10¹⁷ to 10²¹ per cm³ that give the coefficient the carriers' own sign, and leave the Fermi level within 0.5 eV of the gap. At 300 K its coefficient is under 100 μV/K in size, so the carriers' own conduction of heat would leave a poor thermoelectric.", "The remaining notes are on the crystal's structure and ground state.", "The crystal lies 159 meV per atom above another structure of this formula, a measured one (COD 9011472) in space group Pnma."]}, "run_times": {"this_property": ["r²SCAN+SOC single point with band energies, 6 runs (26 atoms, 48 k-points): from 20 s (bands at 10 k-points) to 97 s (bands at 95 k-points) on 16 vCPUs (Intel Xeon), summing to 6.2 min.", "Gaussian-process model of a hybrid's correction to the bands, 3 runs: 3 to 4 s each on 4 vCPUs (AMD EPYC), summing to 10 s.", "HSE06+SOC single point with band energies, 2 runs (26 atoms, 18 k-points, light settings): 66 s (bands at 18 k-points) and 2.5 min (bands at 12 k-points) on 16 vCPUs.", "BoltzTraP2, band interpolation and Boltzmann transport (26 atoms, 13 bands, 351 irreducible k-points): 7 s on 4 vCPUs (AMD EPYC).", "BoltzTraP2, band interpolation and search for valleys (26 atoms, 13 bands, 351 irreducible k-points): 3 s on 4 vCPUs (AMD EPYC).", "Together these used 2.6 vCPU-hours."]}}